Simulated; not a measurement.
{"formula": "Cu2Au", "space_group": "Pnma", "property": "Mössbauer parameters", "of": {"nucleus": "197Au"}, "method": {"name": "r²SCAN", "program": "dft", "known_error": "Those of linear gold(I) were 11 to 38% too small, and those of square-planar gold(III) up to 1.9 mm/s off, most of all where the measured one is near zero."}, "notes": ["Spin–orbit coupling is left out, which can move the gradients at and beside Au. In our tests it moved some heavy elements' by next to nothing, and Bi's in Bi₂Se₃ by over half."], "caution": "Some of these results are doubtful; see the notes after them.", "values": {"sites": {"Au": {"isomer_shift_mm_per_s": null, "quadrupole_splitting_mm_per_s": 0.27}}}, "structure": {"cell": {"a": 5.336, "b": 3.82, "c": 7.993}, "sites": [["Cu", "4c", 0.1121, 0.25, 0.2464], ["Cu", "4c", 0.1282, 0.25, 0.9207], ["Au", "4c", 0.1384, 0.25, 0.5923]], "relaxed_in": "r²SCAN", "starting_structure": "a calculated one from the Alexandria database"}, "ground_state": {"method": "r²SCAN", "program": "dft", "energy_above_hull_meV_per_atom": 8, "magnetic_order": "none"}, "notes_on_the_results": {"notes": ["The parameters are for atoms at rest. Velocities are for the γ ray of 77.3 keV. The splitting has the sign of eQVzz, for the ground level's tabulated quadrupole moment Q of +547 mb (Stone, IAEA, INDC(NDS)-0833, 2021).", "At Au the isomer shift comes out as +2.25 mm/s.", "At Au, a coarser mesh of k-points changes the quadrupole splitting by 0.07 mm/s.", "So its gradient, in 10²¹ V/m², isn't given as a value: Vzz = +2.48 at 55° to its shortest bond (to Cu) and η = 0.47.", "By Löwdin's projections in the DFT code, Au's d orbitals hold 9.75 electrons, and dxy + dx²−y² − (dxz + dyz)/2 − dz² is −0.01, with z along the axis of Vzz. These counts move charge from anions to cations, so they compare only between sites with like neighbours, and to about 0.03 electron. A positive imbalance makes Vzz more positive, but uneven p orbitals, which aren't counted, often outweigh it.", "The isomer shift is against a source in Pt, from the density at the nucleus by a straight line that is fitted to the measured shifts of 12 sites. It misses those by nearly a fifth of their range, so the shift isn't given as a value."]}, "run_times": {"this_property": ["r²SCAN single point with electric field gradients (12 atoms, 1,170 k-points): 3.5 min on 4 vCPUs (Intel Xeon).", "r²SCAN single point with electric field gradients on a coarser k-mesh as a check (12 atoms, 550 k-points): 67 s on 4 vCPUs (Intel Xeon).", "r²SCAN single point (12 atoms, 560 k-points): 29 s on 16 vCPUs (Intel Xeon).", "Together these used 26 vCPU-minutes."]}}